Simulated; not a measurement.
{"formula": "W2Mn21C6", "space_group": "Fm-3m", "property": "plasma frequency and Fermi velocity", "method": {"name": "r²SCAN", "program": "The DFT code and BoltzTraP2 26.3.1", "known_error": "In our tests on 28 metals, its plasma frequencies missed the measured ones by 13% in the median and were mostly too high, most of all in the magnets Fe and FeSn, at 1.7 and 2.6 times the measured."}, "notes": ["BoltzTraP2 interpolated the bands from 476 irreducible k-points. The sums over the Fermi surface are at 300 K, without spin–orbit coupling, averaged over magnetic domains. The plasma frequency is Drude's, unscreened. All electrons are taken to have one mean free path λ, which isn't calculated. Correlations that make electrons heavier are left out.", "These are the figures of the magnetic order that is given, and can change much with that order.", "The remaining notes are on the crystal's structure and ground state.", "A non-collinear magnetic order, of which none was calculated, may be lower.", "r²SCAN can give a metal moments that are too large, or that the real one lacks, and can choose the wrong order.", "r²SCAN's large moments on Mn made several metals' volumes over 5% too large in our tests."], "caution": "The crystal's structure or ground state is in some doubt; see the notes after the results.", "structure": {"cell": {"a": 10.681}, "sites": [["W", "8c", 0.25, 0.25, 0.25], ["Mn", "4a", 0, 0, 0], ["Mn", "32f", 0.3842, 0.3842, 0.3842], ["Mn", "48h", 0, 0.1704, 0.1704], ["C", "24e", 0.2805, 0, 0]], "relaxed_in": "r²SCAN", "starting_structure": "a calculated one from the Alexandria database"}, "values": {"plasma_frequency_eV": 1.12, "rms_fermi_velocity_1e5_m_per_s": 1.16, "resistivity_times_mean_free_path_1e-16_ohm_m2": 50.1, "spin_polarisation_of_current_percent": 53}, "ground_state": {"method": "r²SCAN", "program": "dft", "energy_above_hull_meV_per_atom": 102, "magnetic_order": "ferrimagnetic", "kind_of_order_is_decided_in_this_method": false}, "notes_on_the_results": {"notes": ["The mean plasma frequency is 0.98 eV for the majority spin and 0.54 eV for the minority spin, which add in squares. In these sums the two spins have 0.23 and 0.14 states per eV and atom, with root-mean-square velocities of 1.28 and 0.91 × 10⁵ m/s. With one relaxation time, the current's spin polarisation is 53%, in favour of the majority spin.", "The remaining notes are on the crystal's structure and ground state.", "The magnetic order is undecided, since the lowest states are too close to rank with confidence.", "In its magnetic order, a distortion strains the crystal by up to 0.7% and shifts atoms by up to 0.08 Å, which is averaged out in the structure that is given."]}, "run_times": {"this_property": ["r²SCAN single point with band energies, 8 runs (29 atoms, 300 k-points, spin-polarised): from 2.3 min (bands at 160 k-points) to 9.3 min (bands at 238 k-points) on 16 vCPUs, summing to 45 min.", "BoltzTraP2, band interpolation and Boltzmann transport, 3 runs (29 atoms, 22 bands): from 5 s (68 irreducible k-points) to 7 s (476 irreducible k-points) on 4 vCPUs (AMD EPYC), summing to 17 s.", "Together these used 12 vCPU-hours."]}}